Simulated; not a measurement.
{"formula": "AcNpN3", "space_group": "R-3c", "property": "vacancy", "of": {"defect": "N vacancy", "charge": 0}, "method": {"name": "r²SCAN supercell, relaxed in a fixed cell", "program": "dft", "known_error": "In 25 pure metals the vacancy's energy was 0.3 eV from the measured one on average and up to 1.1 eV off, and five vacancies other than O's in compounds with a gap were 0.2 to 1.1 eV too low; no alloy or metallic compound was checked, and of magnetic compounds only two oxides, whose O vacancies were 0.3 and 0.9 eV too high."}, "notes": ["It is in an antiferromagnetic supercell of 70 atoms that repeats every 10.5 Å.", "In the compound the chemical potential of N is at most its element's, and wherever it is lower, the vacancy costs less by as much.", "This functional tends to spread electrons that may really be localised, with a distortion and a deep level, and no starting structure was made to localise a single one.", "Only the neutral defect was calculated, though in a crystal with a gap a charged one may cost less.", "The values leave out spin–orbit coupling.", "The remaining notes are on the crystal's structure and ground state.", "A partly filled 5f shell has several states in r²SCAN, and a calculation can end in one that is up to 0.1 eV per atom above the lowest, with another gap and another ranking of the magnetic orders.", "The ground state's moments on neptunium are the spins alone, without the orbital moments that spin–orbit coupling brings. The real moments on neptunium, and their order, may be quite different, or they may vanish.", "r²SCAN puts the filled 5f levels of neptunium too high and the empty ones too low, so the real gap may be much wider than r²SCAN's.", "With spin–orbit coupling a gap in r²SCAN is usually too narrow, so it needn't be nearer the real one than the gap without.", "r²SCAN can choose the wrong magnetic order, or give one to a crystal that really has none."], "caution": "Some of these results are doubtful; see the notes after them.", "structure": {"cell": {"a": 6.058, "c": 14.615}, "sites": [["Ac", "6a", 0, 0, 0.25], ["Np", "6b", 0, 0, 0], ["N", "18e", 0.4423, 0, 0.25]], "relaxed_in": "r²SCAN", "starting_structure": "a guess, made by putting other elements into another crystal's structure, and relaxing or resizing it with learned potentials"}, "values": {"formation_energy_with_its_atom_put_in_its_element_eV": 2.09, "the_same_with_no_atom_moved_eV": 2.57, "element_as": "N₂ molecules", "change_of_net_moment_muB": null}, "ground_state": {"method": "r²SCAN", "program": "dft", "energy_above_hull_meV_per_atom": 0, "magnetic_order": "antiferromagnetic"}, "notes_on_the_results": {"notes": ["Relaxing moves the nearest atoms: 2 Np by 0.04 Å outwards.", "It has a net moment of 0.26 μB. This cell's electrons don't divide between the spins in whole numbers, as a lone defect's would, so its moment is unsure. The crystal's gap in r²SCAN is 1.16 eV, and the vacancy leaves 1.0 electrons in the conduction band or near it. Further filled levels lie up to about 0.3 eV above the valence band. Electrons or holes crowd the band of so small a cell, and an estimate of that, 0.19 eV, has been taken off the energy. Even so, the vacancy's energy can lie 0.5 eV from a lone one's.", "The vacancy is set against the supercell relaxed without it, which lies 0.09 eV under the undistorted crystal. A learned potential (PET-OMat) gave DFT its first guess. It finds the crystal itself ready to distort, as DFT does, so it didn't look for other minima, and one may be lower.", "The supercell may have ended in another state of the 5f electrons than the perfect crystal, which would shift this energy."]}, "run_times": {"this_property": ["The learned potential PET-OMat, relaxations of a supercell with a vacancy (69 atoms, 1 defect position): 57 s on 16 vCPUs (Intel Xeon).", "r²SCAN relaxation in a fixed cell, 2 runs (2×2×2 k-mesh, spin-polarised): 14 min (70 atoms, 9 steps) and 33 min (69 atoms, 7 steps) on 16 vCPUs.", "r²SCAN single point, 5 runs (spin-polarised): from 67 s (10 atoms, 189 k-points) to 32 min (69 atoms, 3×3×3 k-mesh) on 16 vCPUs (Intel Xeon), summing to 69 min.", "r²SCAN single point (10 atoms, 56 k-points, spin-polarised): 2.9 min on 4 vCPUs (Intel Xeon).", "Together these used 31 vCPU-hours.", "Its runs, timed or not, include those on the perfect crystal, but not any shared ones behind its element's energy."]}}